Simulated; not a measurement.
{"formula": "Ba3ScSn2O9", "space_group": "P-3m1", "property": "electric field gradients and quadrupole couplings", "method": {"name": "r²SCAN", "program": "dft", "known_error": "In our tests on 74 crystals, none a known magnet or with a U, 83 quadrupole couplings lay typically 10% from the measured ones, but small ones can be far off, and in four salts with nearly degenerate d orbitals Fe's Mössbauer splittings were mostly 1.6 to 3 times too large."}, "notes": ["The gradients are for atoms at rest. Vzz is the tensor's principal value of largest size. A coupling is the size of eQVzz/h, for the isotope's tabulated quadrupole moment Q (Stone, IAEA, INDC(NDS)-0833, 2021). A site's number counts its element's sites in the structure's order.", "Spin–orbit coupling is left out, which can move the gradients at and beside Sn. In our tests it moved some heavy elements' by next to nothing, and Bi's in Bi₂Se₃ by over half.", "The gradients are those of the magnetic state, whose order, uneven filling of the orbitals or slight distortion can give a site a gradient or an asymmetry that the structure's symmetry forbids. Where it makes a site's atoms differ, the largest is given. An NQR line leaves out the hyperfine field of that order, which would split it.", "The remaining notes are on the crystal's structure and ground state.", "r²SCAN can give a metal moments that are too large, or that the real one lacks, and can choose the wrong order."], "caution": "Some of these results are doubtful; see the notes after them.", "structure": {"cell": {"a": 5.869, "c": 7.194}, "sites": [["Ba", "1a", 0, 0, 0], ["Ba", "2d", "1/3", "2/3", 0.3361], ["Sc", "1b", 0, 0, 0.5], ["Sn", "2d", "1/3", "2/3", 0.8329], ["O", "3e", 0.5, 0, 0], ["O", "6i", 0.1681, 0.8319, 0.6693]], "relaxed_in": "r²SCAN", "starting_structure": "a calculated one from the Alexandria database"}, "values": {"sites": {"Ba1": {"Vzz_1e21_V_per_m2": -0.93, "asymmetry": 0.0, "isotope": "137Ba", "quadrupole_coupling_size_MHz": 5.33, "highest_NQR_line_MHz": 2.66}, "Ba2": {"Vzz_1e21_V_per_m2": 0.45, "asymmetry": 0.0, "isotope": "137Ba", "quadrupole_coupling_size_MHz": 2.55, "highest_NQR_line_MHz": 1.28}, "Sc": {"Vzz_1e21_V_per_m2": -0.12, "asymmetry": 0.0, "Vzz_axis": "along c", "isotope": "45Sc", "quadrupole_coupling_size_MHz": 0.662, "highest_NQR_line_MHz": 0.142}, "Sn": {"Vzz_1e21_V_per_m2": 0.56, "asymmetry": 0.0}, "O1": {"Vzz_1e21_V_per_m2": 8.8, "asymmetry": 0.02, "isotope": "17O", "quadrupole_coupling_size_MHz": 5.45, "highest_NQR_line_MHz": 1.63}, "O2": {"Vzz_1e21_V_per_m2": 3.61, "asymmetry": 0.04, "isotope": "17O", "quadrupole_coupling_size_MHz": 2.23, "highest_NQR_line_MHz": 0.67}}}, "ground_state": {"method": "r²SCAN", "program": "dft", "energy_above_hull_meV_per_atom": 14, "magnetic_order": "ferromagnetic", "kind_of_order_is_decided_in_this_method": false}, "notes_on_the_results": {"notes": ["At Ba1, Ba2, Sn, O1 and O2, a coarser mesh of k-points may change the gradient by up to a quarter, or by 0.04 × 10²¹ V/m² where it is small.", "The remaining notes are on the crystal's structure and ground state.", "The magnetic order is undecided, since the lowest states are too close to rank with confidence.", "The ground state's Fermi level lies about 0.2 eV below a gap of about 3.4 eV, with 1 hole between them for every 15 atoms. The crystal's carriers and moments are those of holes in its anions' p bands. A functional without exact exchange spreads such holes too far, and so can a hybrid on the same symmetric structure. A real crystal would probably trap them, on single anions or in bonds between two, and not be a magnetic metal."]}, "run_times": {"this_property": ["r²SCAN single point with electric field gradients, 2 runs (15 atoms, spin-polarised): 26 s (525 k-points) and 35 s (972 k-points) on 16 vCPUs (AMD EPYC)."]}}